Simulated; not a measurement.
{"material": "amorphous Si₅₂Al₄₈ oxynitride with 18% N", "family": "silicate glasses and oxynitrides", "design": {"base": "Si", "second": "Al", "second_percent": 48, "third": null, "third_percent": 0, "fourth": null, "fourth_percent": 0, "nitrogen": 18}, "nominal_atomic_percent": {"Al": 18.36, "N": 11.12, "O": 50.64, "Si": 19.89}, "method": "One cell of this glass, which learned potentials quenched from the melt and DFT then relaxed. One cell's values scatter about the glass's. Springs kept the hot anions from pairing. So fast a quench leaves more disorder than a real glass has, and the composition may really crystallise or unmix. VASP then calculated the cells in r²SCAN+rVV10 at one k-point, without spin. A cell counts as relaxed if no force is over 0.15 eV/Å. A learned potential proposes how the ions follow a strain or a field, and directions in which it slides are pinned. That can leave one cell's modulus a fifth too high. The moduli are Voigt's averages, an upper bound. Neighbours are counted within 1.32 times the cation's usual distance to its three nearest anions, and their means are over the cations. The mean bond length averages each kind of bond's median. The formation energy is from the elements' crystals and molecules, whose runs had their own cutoff and k-meshes, with no correction. The electrons' responses are plain r²SCAN's. The spectrum is of independent electrons on a finer mesh, with the empty bands raised by HSE06's shift. Tauc's line is fitted where α is 30,000 to 200,000 per cm, and no gap is given where it ends well below the cells' lowest transitions. The index is at 633 nm, from ε∞ in a finite field, with that spectrum's dispersion.", "check_against_measurements": {"summary": "Against measurements on dense films and bulk glasses of oxides and oxynitrides, this method's mean error, and its root-mean-square error in a change, were: density 1% low and 5% (45 cases); Young's modulus 18% low and 21% (29 cases); index 1% high and 3% (34 cases); dielectric constant κ 3% low and 37% (76 cases); Tauc gap 13% low and 23% (31 cases, and 1 with no value). Over amorphous materials of all sorts, they were 1% high and 2% for 50 bond lengths, and 1% high and 13% for 53 coordination numbers. No formation energy or thermal conductivity was compared.", "properties": {"density": {"bar": "met", "least_change_taken_as_resolved": "12%"}, "Young's modulus": {"bar": "missed, with an error in a change of 21% (23% among films), against a bar of 11% and 64% for predicting no change", "least_change_taken_as_resolved": "26%"}, "refractive index": {"bar": "missed, with an error in a change of 4.1% among films, against a bar of 3.5% and 19% for predicting no change", "least_change_taken_as_resolved": "7%"}, "dielectric constant κ": {"bar": "missed, with an error in a change of 37% (45% among films), against a bar of 15% and 90% for predicting no change", "least_change_taken_as_resolved": "57%"}, "Tauc gap": {"bar": "missed, with an error in a change of 23%, against a bar of 9% and 39% for predicting no change", "least_change_taken_as_resolved": "26%"}, "mean bond length": {"bar": "missed, with an error in a change of 2.7% among films, against a bar of 2% and 22% for predicting no change", "least_change_taken_as_resolved": "4%"}, "mean coordination number": {"bar": "missed, with an error in a change of 13% (15% among films), against a bar of 10% and 69% for predicting no change", "least_change_taken_as_resolved": "17%"}}}, "atoms_in_the_cell": {"Al": 19, "N": 11, "O": 52, "Si": 20}, "density_g_per_cm3": 2.482, "youngs_modulus_gpa": 97.3, "mean_coordination": 4.103, "mean_bond_length_angstrom": 1.728, "formation_energy_ev_per_atom": -2.655, "bulk_modulus_gpa": 67.243, "shear_modulus_gpa": 38.647, "failures": [], "structure_from_the_learned_potential": {"cubic_cell_side_angstrom": 11.147, "positions_angstrom": {"Al": [[6.456, 4.664, 8.219], [10.731, 9.521, 2.423], [10.205, 10.461, 6.77], [4.091, 9.031, 2.585], [3.826, 4.998, 8.203], [5.121, 9.358, 6.668], [7.648, 0.122, 6.629], [3.211, 4.754, 0.901], [7.891, 2.385, 0.138], [5.259, 2.272, 5.66], [5.902, 5.666, 5.654], [6.697, 9.448, 9.156], [9.252, 3.609, 8.792], [10.584, 5.848, 8.987], [8.342, 0.522, 9.268], [8.268, 6.262, 10.404], [7.684, 3.603, 5.765], [5.491, 7.089, 8.861], [2.061, 1.91, 10.989]], "N": [[0.603, 11.084, 2.468], [1.854, 11.144, 10.956], [10.032, 8.215, 3.594], [5.252, 5.85, 7.343], [2.279, 6.325, 0.569], [8.13, 3.096, 4.005], [8.464, 9.787, 9.864], [5.772, 8.311, 10.241], [3.117, 7.539, 3.001], [6.72, 0.088, 8.376], [3.439, 3.259, 11.106]], "O": [[4.993, 9.887, 3.73], [7.785, 5.423, 5.675], [7.424, 8.885, 3.837], [3.434, 9.02, 6.345], [8.555, 7.769, 5.885], [10.142, 9.054, 7.772], [5.299, 7.719, 1.864], [6.309, 3.015, 11.052], [11.136, 9.502, 10.086], [2.743, 0.447, 6.109], [1.383, 2.268, 9.416], [7.867, 3.691, 7.62], [9.145, 0.47, 7.619], [1.706, 10.283, 8.229], [5.457, 1.896, 3.993], [3.692, 6.383, 9.35], [10.372, 6.013, 5.094], [5.051, 3.863, 8.994], [1.471, 2.281, 1.481], [7.564, 6.925, 0.682], [1.037, 6.414, 9.262], [8.774, 2.208, 9.7], [7.857, 0.614, 0.098], [8.677, 3.232, 1.357], [10.549, 2.591, 3.034], [9.319, 4.905, 10.003], [0.953, 2.285, 6.759], [6.131, 8.454, 7.736], [2.401, 4.186, 7.794], [9.565, 5.214, 2.856], [7.191, 1.672, 5.793], [5.339, 6.451, 4.254], [6.937, 9.515, 1.104], [4.303, 5.13, 2.176], [7.353, 0.282, 3.472], [4.309, 10.557, 7.931], [0.293, 11.081, 5.788], [1.095, 8.771, 1.568], [2.414, 8.564, 10.088], [3.295, 10.271, 1.785], [9.505, 9.925, 1.305], [1.517, 1.784, 4.199], [9.605, 7.335, 9.787], [4.702, 1.342, 9.78], [8.915, 10.217, 5.515], [0.668, 6.423, 2.743], [4.802, 1.81, 7.204], [10.92, 3.987, 8.326], [5.875, 3.887, 5.718], [6.296, 10.358, 5.746], [9.571, 5.985, 7.572], [6.913, 5.955, 9.316]], "Si": [[9.858, 8.886, 9.34], [4.504, 6.544, 2.89], [6.488, 10.161, 4.062], [9.273, 3.581, 2.795], [2.293, 6.941, 10.111], [5.158, 0.772, 8.359], [1.324, 1.155, 5.669], [6.394, 8.038, 0.629], [7.081, 1.78, 4.022], [0.708, 1.644, 2.756], [1.536, 9.929, 9.837], [1.817, 7.255, 1.954], [8.237, 10.214, 0.446], [2.848, 10.329, 7.1], [9.138, 6.296, 6.105], [4.875, 2.885, 10.356], [8.815, 8.77, 4.657], [1.776, 10.469, 1.381], [1.197, 3.159, 8.109], [10.405, 6.48, 3.522]]}}, "structure_relaxed_by_dft": {"cubic_cell_side_angstrom": 11.129, "positions_angstrom": {"Al": [[6.448, 4.653, 8.203], [10.725, 9.513, 2.422], [10.189, 10.447, 6.755], [4.08, 9.022, 2.576], [3.822, 4.991, 8.18], [5.109, 9.321, 6.65], [7.636, 0.113, 6.623], [3.184, 4.733, 0.911], [7.875, 2.388, 0.14], [5.254, 2.273, 5.646], [5.904, 5.658, 5.651], [6.68, 9.427, 9.153], [9.247, 3.6, 8.789], [10.568, 5.84, 8.982], [8.335, 0.524, 9.259], [8.251, 6.244, 10.404], [7.684, 3.585, 5.767], [5.484, 7.066, 8.859], [2.059, 1.914, 10.954]], "N": [[0.606, 11.081, 2.461], [1.844, 0.004, 10.925], [10.026, 8.213, 3.595], [5.252, 5.851, 7.337], [2.275, 6.32, 0.568], [8.127, 3.086, 4.007], [8.451, 9.779, 9.864], [5.774, 8.284, 10.238], [3.108, 7.533, 2.998], [6.712, 0.082, 8.37], [3.43, 3.259, 11.078]], "O": [[4.977, 9.862, 3.734], [7.78, 5.406, 5.673], [7.404, 8.854, 3.832], [3.421, 8.995, 6.322], [8.536, 7.756, 5.877], [10.115, 9.042, 7.759], [5.288, 7.71, 1.871], [6.303, 3.023, 11.0], [0.001, 9.46, 10.077], [2.727, 0.444, 6.091], [1.395, 2.254, 9.371], [7.862, 3.678, 7.621], [9.133, 0.47, 7.611], [1.685, 10.269, 8.203], [5.457, 1.897, 3.978], [3.695, 6.366, 9.343], [10.369, 6.012, 5.094], [5.036, 3.842, 8.954], [1.46, 2.291, 1.455], [7.561, 6.904, 0.71], [1.034, 6.414, 9.249], [8.777, 2.198, 9.699], [7.823, 0.621, 0.114], [8.651, 3.238, 1.359], [10.537, 2.61, 3.026], [9.314, 4.893, 10.001], [0.926, 2.286, 6.725], [6.115, 8.438, 7.738], [2.401, 4.182, 7.748], [9.538, 5.219, 2.861], [7.18, 1.663, 5.788], [5.337, 6.448, 4.253], [6.927, 9.502, 1.123], [4.286, 5.118, 2.178], [7.347, 0.268, 3.457], [4.295, 10.527, 7.916], [0.273, 11.068, 5.745], [1.095, 8.767, 1.569], [2.436, 8.557, 10.053], [3.297, 10.264, 1.767], [9.496, 9.929, 1.312], [1.524, 1.798, 4.177], [9.58, 7.32, 9.783], [4.681, 1.332, 9.762], [8.89, 10.204, 5.506], [0.665, 6.412, 2.732], [4.788, 1.788, 7.181], [10.908, 3.987, 8.316], [5.875, 3.88, 5.729], [6.288, 10.33, 5.743], [9.554, 5.982, 7.572], [6.895, 5.922, 9.327]], "Si": [[9.84, 8.87, 9.332], [4.493, 6.535, 2.893], [6.475, 10.137, 4.057], [9.25, 3.588, 2.797], [2.298, 6.932, 10.096], [5.148, 0.759, 8.343], [1.314, 1.156, 5.639], [6.391, 8.02, 0.646], [7.084, 1.77, 4.01], [0.706, 1.658, 2.739], [1.539, 9.911, 9.815], [1.815, 7.251, 1.952], [8.22, 10.208, 0.461], [2.835, 10.305, 7.08], [9.129, 6.284, 6.101], [4.858, 2.881, 10.324], [8.799, 8.756, 4.647], [1.775, 10.469, 1.372], [1.197, 3.159, 8.072], [10.391, 6.478, 3.52]]}}, "run_times": ["melt and quench on the learned potential PET-MAD-S 1.6 (with VASP's single points, to correct its pressure), 6 runs (97 to 102 atoms): 6,521 to 7,979 s each on 4 vCPUs (AMD EPYC).", "r²SCAN+rVV10 relaxation in VASP, 6 runs (97 to 102 atoms): 203 to 637 s each on 16 vCPUs (AMD EPYC, Intel Xeon).", "r²SCAN response to a field in VASP, 4 runs (97 to 102 atoms): 725 to 1,443 s each on 16 vCPUs (AMD EPYC).", "r²SCAN+rVV10 force constants in VASP, 4 runs (97 to 102 atoms): 359 to 682 s each on 16 vCPUs (AMD EPYC).", "r²SCAN+rVV10 elastic constants in VASP, 6 runs (97 to 102 atoms): 647 to 1,624 s each on 16 vCPUs (AMD EPYC).", "HSE06 levels in VASP, 4 runs (97 to 102 atoms): 101 to 143 s each on 16 vCPUs (AMD EPYC).", "r²SCAN optical spectrum in VASP, 4 runs (97 to 102 atoms): 434 to 739 s each on 16 vCPUs (AMD EPYC, Intel Xeon)."]}